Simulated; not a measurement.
{"formula": "Ti3NbMn8", "space_group": "P3m1", "property": "electric field gradients and quadrupole couplings", "method": {"name": "r²SCAN", "program": "dft", "known_error": "In our tests on 74 crystals, none a known magnet or with a U, 83 quadrupole couplings lay typically 10% from the measured ones, but small ones can be far off, and in four salts with nearly degenerate d orbitals Fe's Mössbauer splittings were mostly 1.6 to 3 times too large."}, "notes": ["The gradients are for atoms at rest. Vzz is the tensor's principal value of largest size. A coupling is the size of eQVzz/h, for the isotope's tabulated quadrupole moment Q (Stone, IAEA, INDC(NDS)-0833, 2021). A site's number counts its element's sites in the structure's order.", "The remaining notes are on the crystal's structure and ground state.", "A non-collinear magnetic order, of which none was calculated, may be lower.", "r²SCAN can give a metal moments that are too large, or that the real one lacks, and can choose the wrong order."], "caution": "The crystal's structure or ground state is in some doubt; see the notes after the results.", "structure": {"cell": {"a": 5.003, "c": 7.944}, "sites": [["Ti", "1a", 0, 0, 0], ["Ti", "1a", 0, 0, 0.3595], ["Ti", "1b", "1/3", "2/3", 0.4962], ["Nb", "1b", "1/3", "2/3", 0.8579], ["Mn", "1c", "2/3", "1/3", 0.4291], ["Mn", "1c", "2/3", "1/3", 0.9293], ["Mn", "3d", 0.4948, 0.5052, 0.1796], ["Mn", "3d", 0.8386, 0.1614, 0.6776]], "relaxed_in": "r²SCAN", "starting_structure": "a guess, made by putting other elements into another crystal's structure, and relaxing or resizing it with learned potentials"}, "values": {"sites": {"Ti1": {"Vzz_1e21_V_per_m2": -0.63, "asymmetry": 0.77, "isotope": "49Ti", "quadrupole_coupling_size_MHz": 3.78, "highest_NQR_line_MHz": 0.76}, "Ti2": {"Vzz_1e21_V_per_m2": -1.13, "asymmetry": 0.63, "isotope": "49Ti", "quadrupole_coupling_size_MHz": 6.77, "highest_NQR_line_MHz": 1.39}, "Ti3": {"Vzz_1e21_V_per_m2": -1.31, "asymmetry": 0.78, "isotope": "49Ti", "quadrupole_coupling_size_MHz": 7.84, "highest_NQR_line_MHz": 1.57}, "Nb": {"Vzz_1e21_V_per_m2": -2.73, "asymmetry": 0.01, "Vzz_axis": "at 47° to its shortest bond (to Mn)", "isotope": "93Nb", "quadrupole_coupling_size_MHz": 21.1, "highest_NQR_line_MHz": 3.52}, "Mn1": {"Vzz_1e21_V_per_m2": -2.94, "asymmetry": 0.09, "isotope": "55Mn", "quadrupole_coupling_size_MHz": 23.5, "highest_NQR_line_MHz": 7.03}, "Mn2": {"Vzz_1e21_V_per_m2": -3.16, "asymmetry": 0.06, "isotope": "55Mn", "quadrupole_coupling_size_MHz": 25.2, "highest_NQR_line_MHz": 7.56}, "Mn3": {"Vzz_1e21_V_per_m2": -1.29, "asymmetry": 0.73, "isotope": "55Mn", "quadrupole_coupling_size_MHz": 10.3, "highest_NQR_line_MHz": 2.85}, "Mn4": {"Vzz_1e21_V_per_m2": -1.22, "asymmetry": 0.21, "isotope": "55Mn", "quadrupole_coupling_size_MHz": 9.73, "highest_NQR_line_MHz": 2.9}}}, "ground_state": {"method": "r²SCAN", "program": "dft", "energy_above_hull_meV_per_atom": 0, "magnetic_order": "antiferromagnetic"}, "notes_on_the_results": {"notes": ["By Löwdin's projections, Nb's d orbitals hold 4.55 electrons, and dxy + dx²−y² − (dxz + dyz)/2 − dz² is −0.01, with z along the axis of Vzz. These counts move charge from anions to cations, so they compare only between sites with like neighbours, and to about 0.03 electron. A positive imbalance makes Vzz more positive, but uneven p orbitals, which aren't counted, often outweigh it.", "At Ti1, Ti2, Ti3, Mn1, Mn2, Mn3 and Mn4, a coarser mesh of k-points may change the gradient by up to a quarter, or by 0.04 × 10²¹ V/m² where it is small.", "The gradients are those of the magnetic state, whose order, uneven filling of the orbitals or slight distortion can give a site a gradient or an asymmetry that the structure's symmetry forbids. Where it makes a site's atoms differ, the largest is given. Vzz runs from −1.29 to +1.02 at Mn3 and from −1.22 to −1.07 at Mn4. An NQR line leaves out the hyperfine field of that order, which would split it.", "The remaining notes are on the crystal's structure and ground state.", "In its magnetic order, a distortion strains the crystal by up to 1.5% and shifts atoms by up to 0.10 Å, which is averaged out in the structure that is given."]}, "run_times": {"this_property": ["r²SCAN single point with electric field gradients, 2 runs (24 atoms, spin-polarised): 4.5 min (240 k-points) and 11 min (540 k-points) on 16 vCPUs (AMD EPYC).", "r²SCAN single point (24 atoms, 240 k-points, spin-polarised): 5.3 min on 16 vCPUs (AMD EPYC).", "Together these used 5.6 vCPU-hours."]}}